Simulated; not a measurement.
{"formula": "SrZr3O4F6", "space_group": "Fm-3m", "property": "lattice thermal conductivity", "of": {"temperature_K": 600}, "method": {"name": "the phonons' Boltzmann equation with three-phonon, four-phonon and isotope scattering, and wave-like tunnelling between branches, on forces from r²SCAN", "program": "The DFT code, phono3py 4.13 and FourPhonon 1.3, with our own scripts for the force constants", "known_error": "In our test of r²SCAN near 300 K on 7 crystals with such strongly damped phonons, it was typically a factor of 1.4 from the measured value, and mostly too low."}, "notes": ["The crystal is taken as perfectly ordered, and any mixing of its elements on one kind of site, as in a solid solution, would usually lower the conductivity, and greatly if their masses differ widely.", "The conductivity is a mean over directions, for the perfect lattice as it is at 0 K, whether or not that survives to this temperature.", "The force constants were fitted to the forces in 28 randomly displaced supercells, with Born charges found by perturbation theory with r²SCAN.", "The strongest bonds set the cubic forces' share, which says little of a loosely held atom.", "The carriers' medians are weighted by the heat that each mode carries, and that of the free path needn't be the product of the other two. These medians follow whichever modes still carry the heat, so more scattering can raise them.", "Branches are counted from the lowest at each wavevector.", "The phonons' mesh has 125 wavevectors, and a listed mode's share of the heat is that of all its equivalent wavevectors together. The modes nearest Γ also stand for the longer waves that the mesh misses, so their shares, and those of the lowest frequencies, depend on the mesh.", "Tunnelling between branches is in the conductivity, and is left out of the shares of the heat and of the medians.", "Wavevectors q are in the reciprocal axes of the conventional cell.", "The remaining notes are on the crystal's structure and ground state.", "The gap in r²SCAN is typically 20 to 30% too narrow, by our tests."], "caution": "Some of these results are doubtful; see the notes after them.", "values": {"conductivity_W_per_m_K": 1.9, "isotopically_pure_conductivity_W_per_m_K": 1.9, "conductivity_in_100_nm_grains_W_per_m_K": 1.7, "frequency_below_which_heat_is_carried_in_100_nm_grains_cm-1": {"50%": 76, "90%": 284}, "percent_of_heat_by_the_lowest_three_branches_in_100_nm_grains": 57, "lattice_thermal_diffusivity_mm2_per_s": 0.56, "isochoric_heat_capacity_MJ_per_m3_K": 3.34, "heat_carriers": {"median_free_path_nm": 5.9, "median_speed_km_per_s": 2.8, "median_lifetime_ps": 2.5, "percent_of_heat_capacity_that_carries_half_the_heat": 0.91}, "frequency_below_which_heat_is_carried_cm-1": {"50%": 75, "90%": 272}, "percent_of_heat_by_frequency_cm-1": {"0 to 50": 24, "50 to 100": 38, "100 to 150": 14, "150 to 200": 6, "200 to 250": 6, "250 to 300": 4, "300 to 350": 1, "350 to 400": 2, "over 400": 4}, "percent_of_heat_by_branch": {"1": 20, "2": 23, "3": 18, "4": 0, "5": 0, "6": 2, "7 to 84": 36}, "modes_that_carry_the_most_heat": [{"branch": 3, "at": "q = (1/5, 1/5, 1/5)", "equivalent_wavevectors": 8, "frequency_cm-1": 69, "speed_km_per_s": 5.5, "lifetime_ps": 2.6, "percent_of_heat": 9.7}, {"branch": 3, "at": "q = (2/5, 0, 0)", "equivalent_wavevectors": 6, "frequency_cm-1": 77, "speed_km_per_s": 5.4, "lifetime_ps": 3.4, "percent_of_heat": 8.4}, {"branch": 2, "at": "q = (1/5, 1/5, 1/5)", "equivalent_wavevectors": 8, "frequency_cm-1": 35, "speed_km_per_s": 3.0, "lifetime_ps": 7.2, "percent_of_heat": 8.0}, {"branch": 1, "at": "q = (1/5, 1/5, 1/5)", "equivalent_wavevectors": 8, "frequency_cm-1": 35, "speed_km_per_s": 3.0, "lifetime_ps": 7.2, "percent_of_heat": 8.0}, {"branch": 2, "at": "q = (2/5, 2/5, 0)", "equivalent_wavevectors": 12, "frequency_cm-1": 61, "speed_km_per_s": 3.0, "lifetime_ps": 3.5, "percent_of_heat": 4.4}, {"branch": 1, "at": "q = (2/5, 0, 0)", "equivalent_wavevectors": 6, "frequency_cm-1": 43, "speed_km_per_s": 3.2, "lifetime_ps": 4.8, "percent_of_heat": 4.1}, {"branch": 2, "at": "q = (2/5, 0, 0)", "equivalent_wavevectors": 6, "frequency_cm-1": 43, "speed_km_per_s": 3.2, "lifetime_ps": 4.8, "percent_of_heat": 4.1}, {"branch": 2, "at": "q = (3/5, 1/5, 1/5)", "equivalent_wavevectors": 24, "frequency_cm-1": 66, "speed_km_per_s": 2.5, "lifetime_ps": 2.4, "percent_of_heat": 3.9}], "heat_capacity_weighted_anharmonic_linewidth_percent_of_frequency": 4.8, "cubic_forces_at_classical_thermal_displacements_percent_of_harmonic": 18, "four_phonon_percent_of_heat_carrying_phonons_scattering": 14, "tunnelling_percent_of_conductivity": 36}, "structure": {"cell": {"a": 10.927}, "sites": [["Sr", "8c", 0.25, 0.25, 0.25], ["Zr", "24e", 0.278, 0, 0], ["O", "32f", 0.3839, 0.3839, 0.3839], ["F", "48h", 0, 0.1646, 0.1646]], "relaxed_in": "r²SCAN", "starting_structure": "a guess, made by putting other elements into another crystal's structure, and relaxing or resizing it with learned potentials"}, "ground_state": {"method": "r²SCAN", "program": "dft", "energy_above_hull_meV_per_atom": 0, "magnetic_order": "none"}, "notes_on_the_results": {"notes": ["The conductivity would be 11% higher without four-phonon scattering, and unchanged in the relaxation-time approximation.", "Our own correction for the longest sound waves, which phono3py's mesh samples poorly, gives 12% of the conductivity.", "The grains' walls are taken to scatter every phonon. The conductivity in grains includes 0.67 W/(m K) of tunnelling, which was calculated again with the walls' scattering added to the modes' widths.", "Tunnelling isn't calculated again for the mean values without four-phonon scattering and with one isotope of each element, but is held at 0.67 W/(m K).", "By the fitted force constants, the lowest optical mode at Γ is 86 cm⁻¹, with 88% of its kinetic energy on Sr; and the lowest mode of the waves that double the cell, at L, is 63 cm⁻¹, moving the atoms mostly across the wavevector, with 49% of its kinetic energy on Sr, 31% on Zr and 11% on F. A mode can be low because its atoms are heavy, so these shares needn't show which atom is held most loosely.", "At 600 K its phonons are strongly damped. Heat then also shifts their frequencies, which is left out, and can change the value by a third or more.", "A separate calculation of its harmonic spectrum, by frozen waves, found no imaginary mode at its own wavevectors."]}, "run_times": {"this_property": ["Drawing of randomly displaced supercells: 1 s on 4 vCPUs (Intel Xeon).", "r²SCAN single point, 32 runs: from 8 s (112 atoms, 2 k-points) to 40 s (140 atoms, 2×2×2 k-mesh) on 16 vCPUs (AMD EPYC), summing to 8.3 min.", "r²SCAN DFPT permittivity and Born charges with their ground state (28 atoms, 3×3×3 k-mesh, further k-points of its own for the field's response): 12 s on 16 vCPUs (AMD EPYC).", "phono3py and FourPhonon, phonon Boltzmann transport with three-phonon scattering and randomly sampled four-phonon processes, after a fit of force constants to given forces (28 atoms, 125 three-phonon q-points): 77 s on 16 vCPUs (AMD EPYC).", "Together these used 2.6 vCPU-hours."]}}